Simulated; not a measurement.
{"formula": "Y4Ge3", "space_group": "I-43d", "property": "Bader charges", "method": {"name": "r²SCAN, with Bader's analysis of the density", "program": "our DFT code", "known_error": "In our tests on over 100 crystals, our DFT code's and VASP's mean charges of an element differed by 0.01 e in the median, and by about 0.3 e at most, in perchlorates, where our DFT code's match a calculation with all the electrons."}, "notes": ["A Bader charge is not an oxidation state: in a salt it's usually smaller, and in an alloy it also counts how the atoms share the space.", "Our own script averages the atoms' charges, and gives any maximum of the density on a bond between two like atoms of a non-metal or metalloid to those atoms.", "Electrons between the atoms, as in an electride, count as an atom's unless the density has a maximum there."], "values": {"mean_charges_e": {"Y": 1.62, "Ge": -2.15}, "mean_basin_volumes_Å3": {"Y": 17.1, "Ge": 34.9}}, "structure": {"cell": {"a": 8.847}, "sites": [["Y", "16c", 0.0648, 0.0648, 0.0648], ["Ge", "12a", 0.375, 0, 0.25]], "relaxed_in": "r²SCAN", "starting_structure": "a calculated one from the Alexandria database"}, "ground_state": {"method": "r²SCAN", "program": "our DFT code", "energy_above_hull_meV_per_atom": 0, "magnetic_order": "none"}, "run_times": {"this_property": ["Our DFT code, r²SCAN single point with Bader charges (14 atoms, 7×7×7 k-mesh): 30 s on 4 vCPUs (AMD EPYC)."]}}